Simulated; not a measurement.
{"formula": "Cs2Pt(NO3)5", "space_group": "P3_221", "property": "relaxed structure and formation energy", "method": {"name": "r²SCAN", "program": "dft", "known_error": "On oxides and halides in our tests, it missed measured formation enthalpies by 0.07 eV per atom and volumes by 1% on average. Its competing phases and elements may have used any of our builds. Put on one zero, their energies agreed within 0.13 meV per atom in nine of ten, but about one magnetic run in fifty ended in another state."}, "notes": ["A learned potential took the relaxation's first steps, and DFT finished it. No distortion of lower symmetry was looked for, except any that an order of spins or orbitals brings, so the crystal may be unstable against one.", "The values with spin–orbit coupling rest on a further run, with no atom moved and the spins started along c. All the others leave it out.", "The hull is built from a list of measured and predicted phases of these elements, in the same method. Most of those were relaxed by a learned potential and then loosely by DFT, which in a few left the potential's cell as it was.", "In our tests the cohesive energies of 22 transition metals missed by 0.4 eV per atom on average, and a compound carries its elements' errors in proportion.", "A label such as Cs1 counts that element's sites, in the structure's order.", "The formation energy is relative to bcc Cs, fcc Pt, N₂ molecules and O₂ molecules.", "Our list of phases has no other structure of this formula, so none was compared.", "The magnetic orders were compared without spin–orbit coupling, which is strong on Pt, and can change which is lowest.", "r²SCAN can choose the wrong magnetic order, or give one to a crystal that really has none."], "caution": "Some of these results are doubtful; see the notes after them.", "structure": {"cell": {"a": 11.336, "c": 9.908}, "sites": [["Cs", "3a", 0.2972, 0, "2/3"], ["Cs", "3b", 0.4566, 0, "1/6"], ["Pt", "3a", 0.695, 0, "2/3"], ["N", "3a", 0.9273, 0, "2/3"], ["N", "6c", 0.0868, 0.7408, 0.0529], ["N", "6c", 0.2468, 0.6818, 0.4202], ["O", "3a", 0.0338, 0, "2/3"], ["O", "6c", 0.0346, 0.6987, 0.6345], ["O", "6c", 0.0927, 0.913, 0.3916], ["O", "6c", 0.1161, 0.602, 0.3981], ["O", "6c", 0.1319, 0.7692, 0.18], ["O", "6c", 0.1748, 0.7954, 0.967], ["O", "6c", 0.1937, 0.4883, 0.0884], ["O", "6c", 0.3128, 0.6248, 0.4383]], "relaxed_in": "r²SCAN", "before_relaxation": {"source": "a guess, made by putting other elements into another crystal's structure, and relaxing or resizing it with learned potentials", "space_group": "P3_221", "cell": {"a": 11.418, "c": 10.305}, "sites": [["Cs", "3a", 0.2955, 0, "2/3"], ["Cs", "3b", 0.4626, 0, "1/6"], ["Pt", "3a", 0.6935, 0, "2/3"], ["N", "3a", 0.9135, 0, "2/3"], ["N", "6c", 0.091, 0.7473, 0.0611], ["N", "6c", 0.2394, 0.6837, 0.4191], ["O", "3a", 0.0182, 0, "2/3"], ["O", "6c", 0.0288, 0.7004, 0.6303], ["O", "6c", 0.0886, 0.8948, 0.3942], ["O", "6c", 0.1053, 0.6056, 0.3983], ["O", "6c", 0.1337, 0.7682, 0.1847], ["O", "6c", 0.1813, 0.8085, 0.9823], ["O", "6c", 0.1934, 0.4844, 0.0874], ["O", "6c", 0.2961, 0.6191, 0.4364]]}}, "values": {"formation_energy_eV_per_atom": -0.616, "energy_above_hull_meV_per_atom": 2, "cohesive_energy_eV_per_atom": 3.82, "band_gap_eV": 1.23, "gap_is_direct": true, "least_direct_gap_eV": 1.23, "density_g_per_cm3": 3.48, "volume_Å3_per_atom": 15.98, "magnetic_order": "ferromagnetic", "kind_of_order_is_decided_in_this_method": false, "net_moment_μB_per_formula_unit": 1.0, "formation_energy_with_spin_orbit_eV_per_atom": -0.617, "band_gap_with_spin_orbit_eV": 1.2, "dimensions_of_bonding": 3, "is_polar": false, "nearest_neighbours_Å": {"N–O": 1.21, "Pt–O": 2.0, "Cs–O": 2.99}, "neighbours": {"Cs1": "11 O at 2.99 to 3.60 Å [2 more O at 3.78 Å]", "Cs2": "12 O at 3.24 to 3.58 Å", "Pt": "6 O (2 at 2.00, 2 at 2.15 and 2 at 2.22 Å)", "N1, N2 and N3": "3 O at 1.21 to 1.34 Å", "O1 and O8": "1 N at 1.21 to 1.22 Å and 1 Cs at 2.99 to 3.24 Å", "O2 and O7": "1 N at 1.22 to 1.23 Å and 2 Cs at 3.23 to 3.26 Å", "O3, O4 and O5": "1 N at 1.28 to 1.34 Å, 1 Pt at 2.00 to 2.22 Å (N–O–Pt 94 to 120°) and 1 Cs at 3.09 to 3.39 Å", "O6": "1 N at 1.22 Å and 3 Cs (1 at 3.48, 1 at 3.58 and 1 at 3.60 Å)"}, "shortest_distances_of_other_pairs_Å": {"Cs–N": 3.59}, "lowest_mixture_of_other_formulas": [{"formula": "CsNO3", "space_group": "P3_1", "share_of_atoms": 0.435, "formation_energy_eV_per_atom": -1.072}, {"formula": "N2O4", "space_group": "Im-3", "share_of_atoms": 0.391, "formation_energy_eV_per_atom": -0.176, "structure_is_from": "the Materials Project"}, {"formula": "PtO2", "space_group": "Pnnm", "share_of_atoms": 0.13, "formation_energy_eV_per_atom": -0.625, "structure_is_from": "the Materials Project"}, {"formula": "O2", "space_group": "C2/m", "share_of_atoms": 0.043, "formation_energy_eV_per_atom": -0.028, "structure_is_from": "the Materials Project"}], "energy_above_that_mixture_meV_per_atom": 2}, "notes_on_the_results": {"notes": ["The lowest orders that were compared lie within 1 meV per magnetic atom of each other, so in this method the crystal would order only below about 10 K, if at all, unless other pairs of spins couple more strongly.", "Through its 6 O, Pt shares an edge with 1 N, and corners with 4 N. Through its 3 O, N1 shares an edge with 1 Pt. Through their 3 O, N2 and N3 each share a corner with 1 Pt. That count leaves out Cs.", "The relaxed crystal is itself among the listed phases, one built by analogy with a form of Cs₂CrN₅O₁₅.", "The magnetic order is undecided, since the lowest states are too close to rank with confidence.", "The band gap is direct, at A. Both edges of the gap belong to the majority spin. The valence bands are as high at L, to within 0.01 eV.", "Without a U, the gap in r²SCAN of a compound with moments on an open d shell can be several times too narrow."]}, "run_times": {"relaxation_and_ground_state": ["The learned potential PET-MAD, first guess at the structure, which DFT may not use (69 atoms): 23 s on 4 vCPUs (AMD EPYC).", "r²SCAN single point, 10 runs (spin-polarised): from 14 s (69 atoms, 9 k-points, light settings) to 7.8 min (138 atoms, 24 k-points) on 16 vCPUs, summing to 17 min.", "r²SCAN single point (69 atoms, 9 k-points, light settings): 63 s on 4 vCPUs (Intel Xeon).", "r²SCAN relaxation (69 atoms, 3×3×3 k-mesh, spin-polarised, 12 steps): 4.0 min on 16 vCPUs (Intel Xeon).", "r²SCAN single point with band energies, 3 runs (69 atoms, spin-polarised): from 47 s (9 k-points, bands at 12 k-points) to 3.8 min (48 k-points, bands at 33 k-points) on 16 vCPUs (Intel Xeon), summing to 7.5 min.", "r²SCAN+SOC single point with band energies (69 atoms, 9 k-points, bands at 12 k-points): 2.7 min on 16 vCPUs (Intel Xeon).", "Together these used 8.5 vCPU-hours."]}}